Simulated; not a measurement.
{"formula": "C14H15NO4", "space_group": "C2/c", "property": "orbital make-up of the electronic states", "method": {"name": "r²SCAN+rVV10, with Löwdin's projections of the states", "program": "our DFT code", "known_error": "In our tests on 61 crystals, our DFT code and VASP agreed within 0.05 eV on a centre and 1 point on a share nine times in ten, but another choice of orbitals often changes a share by 10 to 60% of itself, and typically moves a centre by 0.1 eV, or by 0.3 for an early metal's d and 0.7 for a metal's p."}, "notes": ["Our DFT code projects the states on free atoms' orbitals, made orthogonal by Löwdin's method, and our own script averages over energy, so counts and shares are approximate.", "A shell's centre is the mean energy of the middle 80% of its filled states, over all its element's atoms, and its marks are the means around their 10% and 90% points. Its count includes its share of the bonds, so a formally empty shell has one too.", "What a shell has below the lowest energy that is counted, as in the 2s bands of N, O and F, is left out, so its count can be short.", "Energies are from the valence-band top, and states are counted down to −12 eV. A shell may have gaps between its marks, so its centre is a mean and needn't be a level. Weight in a distant band can pull a mark far out, and the centre too.", "The shares of the highest filled and the lowest empty state are means over any states that are degenerate with them. Those within 0.3 eV can differ, since a flatter band nearby can outweigh that state.", "The rest of the states lies in shells that aren't named, such as most elements' outer s, or in no orbital, as between the atoms.", "The remaining notes are on the crystal's structure and ground state.", "In a crystal of molecules, the gap in r²SCAN+rVV10 was typically 35 to 45% narrower than by G₀W₀ in our tests."], "structure": {"cell": {"a": 28.912, "b": 3.709, "c": 11.313, "beta": 94.11}, "sites": [["C", "8f", 0.0689, 0.1186, 0.4877], ["C", "8f", 0.1159, 0.1931, 0.5444], ["C", "8f", 0.1279, 0.1105, 0.6629], ["C", "8f", 0.1488, 0.3463, 0.4749], ["C", "8f", 0.1728, 0.1758, 0.7103], ["C", "8f", 0.1933, 0.4141, 0.5229], ["C", "8f", 0.2055, 0.3269, 0.6407], ["H", "4a", 0, 0, 0], ["H", "8f", 0.0176, 0.2513, 0.6938], ["H", "8f", 0.0232, 0.4289, 0.3002], ["H", "8f", 0.1026, -0.0084, 0.7175], ["H", "8f", 0.1385, 0.4118, 0.3835], ["H", "8f", 0.1822, 0.1058, 0.802], ["H", "8f", 0.2187, 0.4651, 0.9689], ["H", "8f", 0.2405, 0.377, 0.6784], ["O", "8f", 0.0371, 0.0222, 0.5566], ["O", "8f", 0.0615, 0.1476, 0.3787], ["N", "4e", 0, 0.5901, 0.25]], "relaxed_in": "r²SCAN+rVV10", "starting_structure": "a measured one from the Crystallography Open Database"}, "values": {"filled_shells": {"C 2p": {"electrons_per_atom": 2.7, "centre_eV": -4.26, "lower_mark_eV": -9.0, "upper_mark_eV": -0.6}, "H 1s": {"electrons_per_atom": 0.6, "centre_eV": -5.84, "lower_mark_eV": -9.3, "upper_mark_eV": -2.6}, "O 2p": {"electrons_per_atom": 4.7, "centre_eV": -3.16, "lower_mark_eV": -7.5, "upper_mark_eV": -0.6}, "N 2p": {"electrons_per_atom": 4.2, "centre_eV": -7.01, "lower_mark_eV": -7.9, "upper_mark_eV": -4.7}}, "shares_within_0.3_eV_of_the_valence_band_top_percent": {"C 2p": 89, "O 2p": 10, "the rest": 1}, "shares_within_0.3_eV_of_the_conduction_band_bottom_percent": {"C 2p": 77, "O 2p": 16, "H 1s": 2, "the rest": 6}, "shares_of_the_highest_filled_state_percent": {"C 2p": 91, "O 2p": 8}, "shares_of_the_lowest_empty_state_percent": {"C 2p": 75, "O 2p": 15, "H 1s": 3, "the rest": 7}}, "ground_state": {"method": "r²SCAN+rVV10", "program": "our DFT code", "energy_above_hull_meV_per_atom": 131, "magnetic_order": "none"}, "notes_on_the_results": {"notes": ["The remaining notes are on the crystal's structure and ground state.", "Its volume ends 6% smaller than in the measured structure from which it began. The calculation leaves out thermal and zero-point expansion."]}, "run_times": {"this_property": ["Our DFT code, r²SCAN+rVV10 single point with density of states (68 atoms, 147 k-points, 1,125-point k-mesh for the density of states): 4.6 min on 16 vCPUs (AMD EPYC)."]}}